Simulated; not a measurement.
{"material": "P4₂/mnm MoO₂(100) on P2₁/m MoTe₂(001)", "family": "joints between two conductors", "design": {"substrate": "MoTe2 P2_1/m", "film": "MoO2 P4_2/mnm", "fit": 1}, "method": "One abrupt interface between two stoichiometric slabs in vacuum, at 0 K, with the film strained to the substrate. Indices are on the axes of each space group's standard setting. Each crystal was relaxed beforehand in r²SCAN+rVV10 in VASP. The learned potential PET-MAD ranked its faces and endings, and with D3 chose the arrangement, and but for magnetic metals and some other magnets set the film's thinning and inner displacements and each slab's far face, which DFT holds as they are. r²SCAN+rVV10 in our DFT code (PAW, 480 eV, dipole correction) relaxed up to 6 Å on each side of the interface, and the same atoms of each slab alone, for up to three pairs of endings. The values are those of the pair with the highest work of separation less the cost of its two cuts, which is the potential's less what the bare slabs gain in DFT.", "check_against_measurements": {"summary": "The works were compared with published values for 30 pairs. The 6 pairs of solid elements, whose values rest on estimated surface energies, were 0.27 J/m² off (root mean square), but the 24 of a metal on a carbide, nitride or boride, mostly measured as liquid drops and then raised by 28% (the median by which the solid metals' calculated surface energies exceed their liquids' measured surface tensions), were 1.3 J/m² too high on average, and their differences hardly beat predicting none (1.15 against 1.26 J/m²). The work functions of 41 faces, nearly all of elements, were 0.31 eV off, and 0.11 eV too low on average. Works between other compounds, and the distance, are unchecked. About a fifth of the library was added after this comparison: most of its magnets, ordered alloys and semimetals, every crystal of over 24 atoms, and those with Pr, Nd or a noble gas.", "properties": {"work of separation": {"bar": "missed, with an error in a change of 1.18 J/m², against a bar of 0.45 and 1.44 for predicting no change", "least_change_taken_as_resolved": "1.45 J/m²"}, "contact potential": {"bar": "missed, with an error in a change of 0.41 eV, against a bar of 0.30 and 0.82 for predicting no change", "least_change_taken_as_resolved": "0.45 eV"}}}, "warnings": ["MoO₂ is taken to have no magnetic order, and so has no spin here, whether or not r²SCAN would give it a moment.", "Nothing tests how far the two crystals would react in time, or whether this interface could be grown. Other faces, endings or oxygen contents can give very different values."], "caution": "Some of these results are doubtful; see the notes after them.", "substrate": {"formula": "MoTe2", "space_group": "P2_1/m", "lattice_lengths_A": [6.331, 3.497, 14.167], "face": "(001)", "cells_in_the_ending": 1, "outer_planes_before_relaxing": "Te, Te at 0.6 Å, Mo₂ at 2.1 Å", "on_the_relaxed_bare_face": "each element's outermost atom lies at a depth of 0.0 Å for Te and 1.9 Å for Mo", "bare_work_function_eV": 4.76}, "film": {"formula": "MoO2", "space_group": "P4_2/mnm", "lattice_lengths_A": [4.912, 4.912, 2.706], "face": "(100)", "cells_in_the_ending": 1, "outer_planes_before_relaxing": "O, Mo at 1.1 Å, O at 2.1 Å, O at 2.5 Å", "on_the_relaxed_bare_face": "each element's outermost atom lies at a depth of 0.0 Å for O and 1.4 Å for Mo", "note": "The lattice lengths are the unstrained crystal's, and the bare levels the strained film's.", "bare_work_function_eV": 6.38}, "fit": "5 cells of MoO₂(100) on 3 of MoTe₂(001), with [01-2] along [1-10], in 66.4 Å² and 111 atoms; the film is strained by +3.1% and −3.0% in the plane and −0.5% along its normal", "values": {"work_of_separation_J_per_m2": 0.29, "shortest_distance_across_A": 3.07, "contact_potential_eV": 1.62}, "standard_errors": {"contact_potential_eV": 0.01}, "definitions": {"work_of_separation_J_per_m2": "The energy to part the interface into two relaxed slabs, with the film still strained.", "shortest_distance_across_A": "The shortest distance between an atom of the substrate and one of the film.", "contact_potential_eV": "The film's work function less the substrate's, on the bare faces that join.", "standard_errors": "Rough allowances for tied endings, a field in a slab, charge in r²SCAN's bands or a semimetal's gap on the k-mesh. They aren't statistical, and leave out the method's own error."}, "search": ["the learned potential PET-MAD, with D3's dispersion, relaxed 32 placings of 2 pairs of endings, and has a work of separation of 0.28 J/m² for this one", "MoTe₂ ends, before relaxing and in one cell of its face, in Te, Te at 0.6 Å, Mo₂ at 2.1 Å", "MoO₂ ends, before relaxing and in one cell of its face, in O, Mo at 1.1 Å, O at 2.1 Å, O at 2.5 Å"], "other_endings": ["in the same DFT with MoTe₂ ending in another arrangement of the same planes, which ranks 0.00 J/m² behind: contact potential +1.65 eV and work of separation 0.29 J/m², with a bare work function of 4.73 eV for MoTe₂ and O–Te nearest across (its joined cell's furthest atom, of O, moved 0.89 Å)", "another pair of endings ties with the first, in this ranking or in the potential's alone, so its values could have come first"], "bonding": "shortest distance across 3.07 Å (O–Te, the film's atom first); contacts within 1.17 times their covalent radii and 0.7 Å of both atoms' shortest: none", "structure": {"cell_A": [[3.497, 6.331, 0.0], [-6.995, 6.331, 0.0], [0.0, 0.0, 40.32]], "symbols": "Te Te Mo Mo Te Te Te Te Mo Mo Te Te Te Te Mo Mo Te Te Te Te Mo Mo Te Te Te Te Mo Mo Te Te Te Te Mo Mo Te Te O Mo O O Mo O O Mo O O Mo O O Mo O O Mo O O Mo O O Mo O O Mo O O Mo O O Mo O O Mo O O Mo O O Mo O O Mo O O Mo O O Mo O O Mo O O Mo O O Mo O O Mo O O Mo O O Mo O O Mo O O Mo O", "substrate_atoms": 36, "positions_from_the_learned_potential_A": [[-2.62, 11.37, 7.1], [-0.87, 8.23, 7.67], [-4.37, 4.38, 9.05], [-2.62, 6.66, 9.25], [-2.62, 9.13, 10.59], [-4.37, 6.0, 11.19], [-0.89, 8.66, 14.0], [-2.62, 11.77, 14.62], [-2.63, 9.3, 15.96], [-0.89, 7.02, 16.15], [-4.39, 4.53, 17.53], [-2.63, 7.67, 18.13], [0.88, 5.04, 7.1], [-4.37, 8.23, 7.67], [-4.37, 10.71, 9.05], [-6.12, 6.66, 9.25], [0.88, 2.8, 10.59], [2.62, 6.0, 11.19], [-4.38, 8.66, 14.01], [0.86, 5.45, 14.62], [0.86, 2.97, 15.96], [-4.39, 7.03, 16.16], [-4.39, 10.87, 17.54], [-6.14, 7.67, 18.11], [-2.62, 5.04, 7.1], [-0.87, 1.9, 7.67], [-0.87, 4.38, 9.05], [0.87, 6.66, 9.25], [-2.62, 2.8, 10.59], [-0.87, 6.0, 11.19], [-0.89, 2.34, 13.99], [-2.64, 5.45, 14.63], [-2.63, 2.97, 15.95], [2.63, 7.02, 16.13], [-0.89, 4.52, 17.55], [0.88, 7.65, 18.08], [-3.8, 4.45, 33.22], [-0.05, 9.49, 31.85], [-0.12, 5.39, 30.94], [-2.14, 3.52, 30.69], [-1.49, 5.05, 29.46], [-0.09, 4.07, 28.42], [-2.89, 4.69, 28.21], [-0.08, 9.48, 27.08], [-0.06, 5.4, 25.97], [-2.19, 3.49, 25.76], [-1.42, 4.98, 24.7], [-0.08, 4.06, 23.46], [-2.78, 4.72, 23.2], [-0.13, 9.52, 22.31], [0.86, 5.67, 20.89], [-4.5, 6.98, 33.22], [-4.24, 5.69, 31.85], [-0.82, 7.92, 30.94], [-2.84, 6.05, 30.69], [-2.19, 7.58, 29.46], [-0.79, 6.6, 28.42], [-3.59, 7.23, 28.21], [-4.27, 5.68, 27.08], [-0.78, 7.94, 25.95], [-2.83, 6.04, 25.71], [-2.18, 7.64, 24.7], [-0.81, 6.58, 23.52], [-3.55, 7.26, 23.21], [-4.27, 5.65, 22.31], [-0.01, 8.13, 20.99], [-5.2, 9.52, 33.22], [-4.94, 8.22, 31.85], [-1.51, 10.46, 30.94], [-3.54, 8.58, 30.69], [-2.89, 10.12, 29.46], [-1.49, 9.13, 28.42], [-4.29, 9.76, 28.21], [-4.97, 8.22, 27.08], [-1.46, 10.48, 25.97], [-3.58, 8.57, 25.75], [-2.86, 10.12, 24.7], [-1.51, 9.15, 23.47], [-4.22, 9.78, 23.19], [-5.04, 8.23, 22.33], [-4.0, 4.4, 20.87], [1.09, 5.72, 33.22], [1.35, 4.43, 31.85], [-5.71, 6.66, 30.94], [-4.24, 11.11, 30.69], [3.41, 6.32, 29.46], [-5.68, 5.33, 28.42], [2.01, 5.96, 28.21], [1.32, 4.42, 27.08], [-5.66, 6.66, 25.96], [-4.27, 11.09, 25.75], [-3.53, 12.59, 24.7], [-5.66, 5.31, 23.48], [2.11, 5.98, 23.19], [1.32, 4.42, 22.28], [-4.8, 6.91, 20.96], [0.4, 8.25, 33.22], [0.65, 6.96, 31.85], [0.58, 2.86, 30.94], [2.06, 7.32, 30.69], [-0.79, 2.52, 29.46], [0.61, 1.54, 28.42], [-2.19, 2.16, 28.21], [0.62, 6.95, 27.08], [0.63, 2.89, 25.96], [2.06, 7.31, 25.7], [-0.79, 2.59, 24.68], [0.57, 1.53, 23.5], [-2.17, 2.18, 23.2], [0.58, 6.9, 22.34], [1.54, 3.11, 20.9]], "relaxed_positions_A": [[-2.62, 11.37, 7.1], [-0.87, 8.23, 7.67], [-4.37, 4.38, 9.05], [-2.62, 6.66, 9.25], [-2.62, 9.13, 10.59], [-4.37, 6.0, 11.19], [-0.89, 8.8, 14.06], [-2.61, 11.91, 14.68], [-2.64, 9.44, 16.02], [-0.85, 7.16, 16.21], [-4.36, 4.68, 17.56], [-2.61, 7.8, 18.17], [0.88, 5.04, 7.1], [-4.37, 8.23, 7.67], [-4.37, 10.71, 9.05], [-6.12, 6.66, 9.25], [0.88, 2.8, 10.59], [2.62, 6.0, 11.19], [-4.38, 8.81, 14.06], [0.86, 5.59, 14.68], [0.85, 3.11, 16.01], [-4.35, 7.16, 16.21], [-4.36, 11.01, 17.57], [-6.13, 7.78, 18.14], [-2.62, 5.04, 7.1], [-0.87, 1.9, 7.67], [-0.87, 4.38, 9.05], [0.87, 6.66, 9.25], [-2.62, 2.8, 10.59], [-0.87, 6.0, 11.19], [-0.88, 2.49, 14.04], [-2.63, 5.6, 14.69], [-2.63, 3.11, 16.0], [2.65, 7.15, 16.17], [-0.87, 4.67, 17.59], [0.92, 7.79, 18.13], [-3.86, 4.47, 33.21], [-0.1, 9.51, 31.83], [-0.17, 5.41, 30.92], [-2.2, 3.53, 30.67], [-1.55, 5.07, 29.45], [-0.14, 4.08, 28.4], [-2.94, 4.71, 28.19], [-0.13, 9.5, 27.06], [-0.15, 5.41, 25.97], [-2.26, 3.5, 25.7], [-1.5, 5.04, 24.67], [-0.09, 4.09, 23.47], [-2.77, 4.76, 23.09], [-0.16, 9.51, 22.32], [0.72, 5.66, 20.9], [-4.56, 7.0, 33.21], [-4.3, 5.71, 31.83], [-0.87, 7.94, 30.92], [-2.9, 6.06, 30.67], [-2.24, 7.6, 29.45], [-0.84, 6.62, 28.4], [-3.64, 7.24, 28.19], [-4.33, 5.7, 27.06], [-0.85, 7.95, 25.97], [-2.94, 6.04, 25.68], [-2.21, 7.6, 24.68], [-0.8, 6.62, 23.5], [-3.49, 7.3, 23.1], [-4.31, 5.7, 22.3], [-0.18, 8.13, 20.97], [-5.26, 9.53, 33.21], [-5.0, 8.24, 31.83], [-1.57, 10.47, 30.92], [-3.6, 8.6, 30.67], [-2.94, 10.13, 29.45], [-1.54, 9.15, 28.4], [-4.34, 9.77, 28.19], [-5.03, 8.23, 27.06], [-1.55, 10.48, 25.97], [-3.65, 8.58, 25.69], [-2.92, 10.16, 24.67], [-1.52, 9.16, 23.5], [-4.2, 9.82, 23.1], [-5.05, 8.23, 22.31], [-4.15, 4.38, 20.91], [1.04, 5.73, 33.21], [1.3, 4.44, 31.83], [-5.77, 6.67, 30.92], [-4.3, 11.13, 30.67], [3.35, 6.33, 29.45], [-5.74, 5.35, 28.4], [1.95, 5.98, 28.19], [1.27, 4.43, 27.06], [-5.74, 6.68, 25.96], [-4.36, 11.11, 25.7], [-3.59, 12.63, 24.66], [-5.69, 5.35, 23.47], [2.13, 6.02, 23.08], [1.27, 4.45, 22.28], [-4.87, 6.92, 20.92], [0.34, 8.27, 33.21], [0.6, 6.97, 31.83], [0.53, 2.87, 30.92], [2.0, 7.33, 30.67], [-0.85, 2.53, 29.45], [0.56, 1.55, 28.4], [-2.25, 2.18, 28.19], [0.57, 6.96, 27.06], [0.55, 2.88, 25.96], [1.96, 7.31, 25.66], [-0.82, 2.58, 24.66], [0.57, 1.55, 23.48], [-2.1, 2.23, 23.07], [0.55, 6.95, 22.31], [1.4, 3.1, 20.91]], "largest_force_eV_per_A": 0.138}, "notes_on_the_results": {"warnings": ["MoTe₂ has few states at its Fermi level, which its faces, strain or doping can therefore move, and it's calculated without spin–orbit coupling."]}, "run_times": ["structure search with the learned potential PET-MAD and D3 (111 atoms): 271 s on 16 vCPUs (AMD EPYC).", "r²SCAN+rVV10 relaxation of a slab in our DFT code, 5 runs (36 to 111 atoms): 52 to 645 s each on 16 vCPUs (Intel Xeon).", "r²SCAN+rVV10 single point of a slab in our DFT code, 2 runs (111 atoms): 323 to 348 s each on 60 vCPUs (Intel Xeon).", "r²SCAN+rVV10 single point of a slab in our DFT code, 3 runs (36 to 75 atoms): 58 to 163 s each on 16 vCPUs (AMD EPYC)."]}